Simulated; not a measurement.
{"subject": "A step of wet etching: the Si–N bond of Si(CH₂SiH₃)(OH)₂–NHSiH₃, attacked in water by H₃PO₄, with 3 further water molecules", "context": "The cluster is a free molecule that stands for one site of SiCN, with no lattice to hold it. The etchant is met in hot phosphoric acid. Clusters and etchants are crossed systematically, so this needn't be a workable etch, and one step's rate isn't a film's etch rate.", "cluster_smiles": "O[Si:1](O)(C[SiH3])[NH:2][SiH3]", "etchant_smiles": "[OH:3]P(O)(O)=O", "numbered_atoms": "1 is the centre, 2 leaves it, and 3 or an atom like it attacks. Protons on N, O, S and halogens are free to move, so the names are of the starting forms.", "total_charge": 0, "method": {"search": "A learned potential (OrbMol-v2), with a correction for the solvent that we fitted to DFT, searched at random for the complexes, intermediates and saddles, with protons passing directly or by way of the other molecules. It kept only paths on which the named etchant breaks the named bond, though a water may bind the centre too, and which leave the cluster's other bonds whole. So an attack by another of the molecules, on another bond or on a capping group may be faster. Most of that search ran on a quicker network that we taught to copy the potential, which then refined the lowest. All structures are closed shells, so no path by way of radicals, or of the solid's own electrons and holes, was searched.", "structures_and_vibrations": "B3LYP-D4 in PySCF, in a C-PCM continuum of water with SMD's radii (but at least 2 Å for metals), then converged the lowest candidates, followed each saddle downhill to both its ends by relaxations in short steps, and gave the vibrations, by differences of its forces. Its basis is def2-SVP on H to F, and def2-TZVP on heavier atoms without the main groups' f functions, with diffuse functions on N, chalcogens and halogens. Every structure, vibration and energy here is from DFT or beyond. ", "energies": "Final energies are single points by PySCF, in the def2-TZVPD basis with density fitting, in SMD's continuum of water at 25 °C, with SMD18's radii for Br and I and at least 2 Å for each metal. Elements past Kr have def2's scalar-relativistic core potentials, and there is no other relativity, no spin–orbit coupling and no counterpoise correction. The second continuum is C-PCM, with 1.2 times the van der Waals radii (1.32 Å for H, and at least 2.4 Å for metals) and no surface tensions. The values in a vacuum are on the same structures. There most ions with two or more negative charges don't bind their last electrons, which only the basis holds in. CCSD(T) is a composite estimate of its basis limit in a vacuum, with ωB97M-V's solvation energy added: Hartree–Fock in quadruple zeta, MP2's correlation extrapolated from triple and quadruple zeta (both by PySCF), and Psi4's DLPNO-CCSD(T) less its local MP2 in triple zeta, with its normal cut-offs, but for a tight one on pairs and looser ones on triples. The bases are jun-cc-pV(n+d)Z for H, B to F and Al to Cl, cc-pwCVnZ for the d block, and aug-cc-pwCVnZ less its highest diffuse shell for the heavier p block, with core potentials from Cu on. The d block's outer cores and the heavier p block's d shells are correlated, and other cores are frozen. On 14 small reactions of ours, the local approximation was 0.014 eV (0.6% of their mean size) from canonical CCSD(T) on average, and at most 0.04 eV (3%), and bound every complex a little too weakly.", "charges_and_bond_orders": "Charges, Wiberg's bond orders (both in intrinsic atomic orbitals) and frontier levels are ωB97M-V's in SMD. Atoms are numbered by their lines in that point's own structure, and angles are in degrees.", "free_energies": "A free energy adds to each method's energy the zero-point and thermal terms of a rigid rotor and harmonic oscillator, with Grimme's free-rotor entropy for soft modes, at 1 mol/L. Each state is the lowest arrangement that was found for it, with no symmetry number or entropy of conformers, so values are for one bond. Changes of conformer and of hydrogen bonds, the moves of protons away from an intermediate's centre or within the reactants' and products' complexes, and a metal's uptake of water are all taken to be fast.", "barriers_and_rates": "The barrier is the largest rise in free energy along the path, from the separate reactants, their complex, or any intermediate that is reached before that rise's top. B3LYP-D4, with estimated thermal terms, judges which minima off the path are so reached. But where such a minimum seemed deep enough to raise the barrier, and its way in lay within about 30 kJ/mol of that top, ωB97M-V at 25 °C settles it for all methods. Every method's barrier is along the path that is lowest by ωB97M-V, which needn't be its own lowest. Rates are Eyring's, with no tunnelling or recrossing. The continuum is that of pure water at 25 °C at every temperature, which is a rough stand-in for a hot or concentrated bath, and its own entropy is counted in the energy. Bringing molecules together costs a gas's entropy here, so a barrier from the separate reactants probably grows too fast with temperature, by roughly 15 kJ/mol in 100 K, and these rates give no reliable activation energy."}, "known_errors": "These calculations missed their check against measurements, in every method. On 31 measured rates of molecules in water, ωB97M-V's barriers are 13 kJ/mol (17%) off on average, which is over a hundredfold in rate. It orders 49 of 53 clearly different pairs of molecules' rates rightly, but its differences are about as far off as the measured ones are large. Against 19 etch rates of Si, Ge and their compounds, each taken as one site's barrier, it's 27 kJ/mol (30%) off, and orders only 16 of 21 clear pairs rightly, so it doesn't predict selectivities. Its 22 activation energies are 30 kJ/mol (51%) too low on average. No molecule tested an oxidation, fluoride's attack on Si, or any bond of Si or Ge but Si–O, and nothing tested HfO₂, ZrO₂, a low-k film or any III–V compound but AlN. For Si–N bonds, ωB97M-V's barriers are 38 kJ/mol (40%) too low on average against six etch rates of silicon nitride, and they wrongly make it faster than silica in dilute HF. In our own tests, three new searches in place of the one, with an earlier and less thorough way of following them up, moved 102 barriers by 4 kJ/mol (6%) on average, 13 of them by over 10, and by at most 26. Converging and vibrating the structures again in a triple-zeta basis on every atom moved 21 smaller cases' barriers by 1.2 kJ/mol (1.4%) on average, and by at most 4. The forces leave out the grid's response. Adding it, on a finer grid, moved 34 structures' free energies by 0.3 kJ/mol on average (0.4% of a typical barrier), and by at most 3.", "separate_reactants": {"about": "The zero of every level is the cluster alone at 1 mol/L, and the etchant together with its waters at 1 mol/L, each in the continuum.", "cluster": {"centre": "Si2", "centre's_charge": 1.8, "centre's_neighbours": [{"atoms": "Si2–N6", "group": "NH(Si), which leaves", "length_ang": 1.714, "bond_order": 0.77, "charge": -1.21, "hydrogen_bonds_accepted": 0}, {"atoms": "Si2–O1", "group": "OH", "length_ang": 1.656, "bond_order": 0.73, "charge": -0.91, "hydrogen_bonds_accepted": 0, "angle_from_the_leaving_atom": 102}, {"atoms": "Si2–O3", "group": "OH", "length_ang": 1.655, "bond_order": 0.76, "charge": -0.91, "hydrogen_bonds_accepted": 0, "angle_from_the_leaving_atom": 111}, {"atoms": "Si2–C4", "group": "CH₂(Si)", "length_ang": 1.851, "bond_order": 0.77, "charge": -1.14, "angle_from_the_leaving_atom": 115}], "highest_filled_eV": -9.756, "lowest_empty_eV": 0.785}, "etchant_with_its_waters": {"molecules": "H₃PO₄ + 3 H₂O", "highest_filled_eV": -11.023, "imaginary_modes_counted_as_real_per_cm": ["14i"]}}, "mechanism": "associative: the centre takes a new group, and the bond breaks afterwards", "lowest_path_found": [{"point": "the reactants' complex", "molecules": "Si₃CH₁₂NO₂⁺ + H₂PO₄⁻ + 3 H₂O", "free_energy_at_25_C_kJ_per_mol": {"ωB97M-V": 23.1, "PBE0-D3(BJ)": 11.5, "r²SCAN-D4": 10.8, "LC-ωPBE-D3(BJ)": 19.4, "ωB97M-V in C-PCM": 22.0}, "energy_without_thermal_terms_by_ωB97M-V_kJ_per_mol": -54.2, "centre": "Si2", "centre's_charge": 1.79, "centre's_neighbours": [{"atoms": "Si2–N6", "group": "NH₂(Si), which leaves", "length_ang": 1.85, "bond_order": 0.55, "charge": -0.96, "hydrogen_bonds_accepted": 0}, {"atoms": "Si2–O1", "group": "OH", "length_ang": 1.621, "bond_order": 0.82, "charge": -0.92, "hydrogen_bonds_accepted": 0, "angle_from_the_leaving_atom": 103}, {"atoms": "Si2–O3", "group": "OH", "length_ang": 1.621, "bond_order": 0.83, "charge": -0.92, "hydrogen_bonds_accepted": 0, "angle_from_the_leaving_atom": 105}, {"atoms": "Si2–C4", "group": "CH₂(Si)", "length_ang": 1.833, "bond_order": 0.83, "charge": -1.12, "angle_from_the_leaving_atom": 110}]}, {"point": "saddle 1", "what": "Between the two ends of its descents, Si2–O11 forms.", "unstable_mode_per_cm": "39i", "that_mode_mostly_changes": ["Si2–O11"], "free_energy_at_25_C_kJ_per_mol": {"ωB97M-V": 39.3, "PBE0-D3(BJ)": 37.0, "r²SCAN-D4": 35.6, "LC-ωPBE-D3(BJ)": 38.6, "ωB97M-V in C-PCM": 42.9}, "energy_without_thermal_terms_by_ωB97M-V_kJ_per_mol": -41.2, "centre": "Si2", "centre's_charge": 1.78, "centre's_neighbours": [{"atoms": "Si2–N6", "group": "NH₂(Si), which leaves", "length_ang": 1.882, "bond_order": 0.52, "charge": -0.93, "hydrogen_bonds_accepted": 0}, {"atoms": "Si2–O1", "group": "OH", "length_ang": 1.625, "bond_order": 0.8, "charge": -0.92, "hydrogen_bonds_accepted": 0, "angle_from_the_leaving_atom": 96}, {"atoms": "Si2–O3", "group": "OH", "length_ang": 1.642, "bond_order": 0.78, "charge": -0.9, "hydrogen_bonds_accepted": 0, "angle_from_the_leaving_atom": 96}, {"atoms": "Si2–C4", "group": "CH₂(Si)", "length_ang": 1.848, "bond_order": 0.79, "charge": -1.12, "angle_from_the_leaving_atom": 103}, {"atoms": "Si2–O11", "group": "O(P)", "length_ang": 2.55, "bond_order": 0.13, "charge": -1.02, "hydrogen_bonds_accepted": 1, "angle_from_the_leaving_atom": 171}]}, {"point": "intermediate 1", "what": "an adduct", "molecules": "Si₃CH₁₄PNO₆ + 3 H₂O", "free_energy_at_25_C_kJ_per_mol": {"ωB97M-V": 15.5, "PBE0-D3(BJ)": 16.1, "r²SCAN-D4": 12.5, "LC-ωPBE-D3(BJ)": 14.5, "ωB97M-V in C-PCM": 13.5}, "energy_without_thermal_terms_by_ωB97M-V_kJ_per_mol": -69.6, "centre": "Si2", "centre's_charge": 1.76, "centre's_neighbours": [{"atoms": "Si2–N6", "group": "NH₂(Si), which leaves", "length_ang": 2.113, "bond_order": 0.35, "charge": -0.94, "hydrogen_bonds_accepted": 0}, {"atoms": "Si2–O1", "group": "OH", "length_ang": 1.682, "bond_order": 0.7, "charge": -0.86, "hydrogen_bonds_accepted": 1, "angle_from_the_leaving_atom": 88}, {"atoms": "Si2–O3", "group": "OH", "length_ang": 1.658, "bond_order": 0.74, "charge": -0.91, "hydrogen_bonds_accepted": 0, "angle_from_the_leaving_atom": 82}, {"atoms": "Si2–C4", "group": "CH₂(Si)", "length_ang": 1.865, "bond_order": 0.76, "charge": -1.11, "angle_from_the_leaving_atom": 90}, {"atoms": "Si2–O8", "group": "O(P)", "length_ang": 1.766, "bond_order": 0.52, "charge": -0.98, "hydrogen_bonds_accepted": 0, "angle_from_the_leaving_atom": 173}]}, {"point": "saddle 2", "what": "Between the two ends of its descents, Si2–N6 breaks.", "unstable_mode_per_cm": "80i", "that_mode_mostly_changes": ["Si2–N6"], "free_energy_at_25_C_kJ_per_mol": {"ωB97M-V": 15.8, "PBE0-D3(BJ)": 14.0, "r²SCAN-D4": 11.5, "LC-ωPBE-D3(BJ)": 17.2, "ωB97M-V in C-PCM": 14.0}, "energy_without_thermal_terms_by_ωB97M-V_kJ_per_mol": -62.7, "centre": "Si2", "centre's_charge": 1.77, "centre's_neighbours": [{"atoms": "Si2–N6", "group": "NH₂(Si), which leaves", "length_ang": 2.324, "bond_order": 0.25, "charge": -0.96, "hydrogen_bonds_accepted": 0}, {"atoms": "Si2–O1", "group": "OH", "length_ang": 1.674, "bond_order": 0.69, "charge": -0.86, "hydrogen_bonds_accepted": 1, "angle_from_the_leaving_atom": 85}, {"atoms": "Si2–O3", "group": "OH", "length_ang": 1.64, "bond_order": 0.78, "charge": -0.91, "hydrogen_bonds_accepted": 0, "angle_from_the_leaving_atom": 80}, {"atoms": "Si2–C4", "group": "CH₂(Si)", "length_ang": 1.862, "bond_order": 0.78, "charge": -1.11, "angle_from_the_leaving_atom": 86}, {"atoms": "Si2–O8", "group": "O(P)", "length_ang": 1.74, "bond_order": 0.56, "charge": -0.97, "hydrogen_bonds_accepted": 0, "angle_from_the_leaving_atom": 178}]}, {"point": "the products' complex", "molecules": "Si₂CH₈PO₆⁻ + SiH₆N⁺ + 3 H₂O", "free_energy_at_25_C_kJ_per_mol": {"ωB97M-V": -35.9, "PBE0-D3(BJ)": -42.4, "r²SCAN-D4": -45.8, "LC-ωPBE-D3(BJ)": -36.2, "ωB97M-V in C-PCM": -37.8}, "energy_without_thermal_terms_by_ωB97M-V_kJ_per_mol": -118.3, "centre": "Si2", "centre's_charge": 1.83, "centre's_neighbours": [{"atoms": "Si2–N6", "group": "NH₃(Si), which leaves", "length_ang": 4.921, "bond_order": 0, "charge": -0.8, "hydrogen_bonds_accepted": 0}, {"atoms": "Si2–O1", "group": "OH", "length_ang": 1.629, "bond_order": 0.81, "charge": -0.93, "hydrogen_bonds_accepted": 0}, {"atoms": "Si2–O3", "group": "OH", "length_ang": 1.647, "bond_order": 0.74, "charge": -0.91, "hydrogen_bonds_accepted": 1}, {"atoms": "Si2–C4", "group": "CH₂(Si)", "length_ang": 1.84, "bond_order": 0.8, "charge": -1.13}, {"atoms": "Si2–O12", "group": "O(P)", "length_ang": 1.667, "bond_order": 0.66, "charge": -0.98, "hydrogen_bonds_accepted": 0}]}], "barrier": {"at_25_C_kJ_per_mol": {"ωB97M-V": 39.3, "PBE0-D3(BJ)": 37.0, "r²SCAN-D4": 35.6, "LC-ωPBE-D3(BJ)": 38.6, "ωB97M-V in C-PCM": 42.9}, "range_over_the_methods_kJ_per_mol": 7.3, "that_range_as_percent_of_ωB97M-V's_barrier": 19, "by_ωB97M-V_it_runs": "from the separate reactants to saddle 1", "its_parts_by_ωB97M-V_kJ_per_mol": {"energy_in_a_vacuum": -61.6, "the_continuum": 20.4, "zero_point_energy": 18.6, "thermal_enthalpy": -5.3, "minus_T_times_entropy": 67.2}, "the_same_rise_by_the_structures'_B3LYP-D4_kJ_per_mol": 37.1}, "rates": [{"celsius": 25, "barrier_by_ωB97M-V_kJ_per_mol": 39.3, "log10_of_the_rate_per_second_with_1_mol_per_L_of_etchant": {"ωB97M-V": 5.9, "PBE0-D3(BJ)": 6.3, "r²SCAN-D4": 6.6, "LC-ωPBE-D3(BJ)": 6.0, "ωB97M-V in C-PCM": 5.3}, "log10_of_the_dilute_rate_constant_from_the_separate_reactants_by_ωB97M-V_L_per_mol_s": 5.9}, {"celsius": 80, "barrier_by_ωB97M-V_kJ_per_mol": 51.8, "log10_of_the_rate_per_second_with_1_mol_per_L_of_etchant": {"ωB97M-V": 5.2, "PBE0-D3(BJ)": 5.5, "r²SCAN-D4": 5.8, "LC-ωPBE-D3(BJ)": 5.3, "ωB97M-V in C-PCM": 4.7}}, {"celsius": 160, "barrier_by_ωB97M-V_kJ_per_mol": 70.0, "log10_of_the_rate_per_second_with_1_mol_per_L_of_etchant": {"ωB97M-V": 4.5, "PBE0-D3(BJ)": 4.8, "r²SCAN-D4": 5.0, "LC-ωPBE-D3(BJ)": 4.6, "ωB97M-V in C-PCM": 4.1}}], "net_reaction": {"about": "That bond's reaction with the neutral reagent, between separate molecules in the continuum with no explicit water, each at 1 mol/L but for water, which is pure. Against eight measured equilibria, ωB97M-V's net reactions are 28 kJ/mol (109%) too favourable for the four in which HF replaces a borate's OH, and 6 (47%) off on average for the rest.", "smiles": "O=P(O)(O)O + O[Si](O)(C[SiH3])N[SiH3] >> N[SiH3] + O=P(O)(O)O[Si](O)(O)C[SiH3]", "free_energy_at_25_C_kJ_per_mol": {"ωB97M-V": -37.0, "PBE0-D3(BJ)": -34.9, "r²SCAN-D4": -38.5, "LC-ωPBE-D3(BJ)": -34.7, "CCSD(T)": -37.3, "ωB97M-V in C-PCM": -42.5}, "energy_without_thermal_terms_by_ωB97M-V_kJ_per_mol": -41.0}, "other_saddles_or_held_points": {"about": "These are the structures' own B3LYP-D4 energies, with no thermal terms, above the reactants' complex. None is on the paths above.", "list": [{"between": ["intermediate 1", "an adduct"], "is_a_saddle": true, "energy_kJ_per_mol": 26.0, "changing_bonds_ang": ["O–H 1.31", "O–H 1.46", "O–H 1.05", "O–H 1.13"]}, {"between": ["the products' complex", "an adduct"], "is_a_saddle": true, "energy_kJ_per_mol": 28.6, "changing_bonds_ang": ["Si–N 2.53", "O–H 1.04", "O–H 1.50"]}]}, "starts_in_the_search": 10445, "series": ["Si(OH)₂R–NHSiH₃, in which what changes is the group R on the centre", "Si(CH₂SiH₃)(OH)₂–NHSiH₃ with each etchant"], "structures_ang": {"the separate cluster": ["O 1.724 0.617 -0.516", "Si 0.727 -0.699 -0.399", "O 1.477 -2.098 -0.866", "C -0.741 -0.536 -1.515", "Si -1.819 0.973 -1.259", "N 0.370 -0.731 1.277", "Si 0.544 0.531 2.450", "H 1.904 0.996 -1.389", "H 2.237 -2.396 -0.343", "H -1.373 -1.432 -1.381", "H -0.397 -0.545 -2.565", "H -2.964 0.970 -2.208", "H -1.047 2.224 -1.479", "H -2.369 1.009 0.122", "H -0.027 -1.601 1.632", "H 0.018 1.818 1.931", "H -0.223 0.139 3.658", "H 1.958 0.762 2.850"], "the reactants' complex": ["O -0.923 0.141 -1.416", "Si -1.480 0.040 0.103", "O -0.981 -1.228 0.980", "C -3.308 0.165 0.128", "Si -4.272 -1.314 -0.521", "N -0.731 1.518 0.925", "Si -0.967 3.177 0.192", "O 3.879 -0.111 -0.509", "P 2.586 0.790 -0.671", "O 3.185 2.156 -1.251", "O 1.676 0.244 -1.743", "O 1.947 1.030 0.680", "O 1.457 -1.230 2.067", "O 3.204 -2.500 0.316", "O 1.455 -2.521 -1.817", "H 0.067 0.193 -1.578", "H -0.076 -1.280 1.398", "H -3.612 1.046 -0.465", "H -3.631 0.346 1.169", "H -5.728 -1.026 -0.476", "H -3.893 -1.610 -1.926", "H -4.004 -2.519 0.304", "H 0.321 1.346 0.919", "H -2.407 3.328 -0.086", "H -0.150 3.189 -1.033", "H -0.487 4.141 1.201", "H -0.997 1.531 1.920", "H 3.715 2.662 -0.612", "H 1.733 -0.352 1.698", "H 0.543 -2.715 -1.550", "H 1.501 -1.151 3.032", "H 3.681 -1.051 -0.171", "H 2.626 -2.224 1.062", "H 1.502 -1.536 -1.847", "H 2.569 -2.676 -0.421"], "saddle 1": ["O 1.941 1.109 -0.821", "Si 1.609 -0.479 -0.727", "O 2.004 -1.279 0.652", "C 0.197 -1.128 -1.727", "Si -0.919 0.115 -2.582", "N 3.116 -1.044 -1.702", "Si 3.595 -0.077 -3.186", "O 0.357 2.635 0.607", "P -0.440 1.613 1.367", "O -1.983 1.990 1.232", "O -0.213 0.179 0.932", "O -0.089 1.775 2.913", "O -3.490 0.128 2.416", "O -2.101 -1.726 1.078", "O -1.671 0.329 4.465", "H 1.366 1.767 -0.327", "H 1.351 -1.108 1.354", "H -0.434 -1.748 -1.071", "H 0.594 -1.803 -2.506", "H -1.606 1.000 -1.614", "H -1.956 -0.609 -3.364", "H -0.146 0.963 -3.524", "H 2.989 -2.033 -1.963", "H 2.346 0.221 -3.907", "H 4.487 -0.956 -3.967", "H 4.289 1.125 -2.697", "H 3.917 -1.061 -1.052", "H -2.614 1.340 1.657", "H -1.379 -1.051 0.971", "H -2.449 0.236 3.865", "H -4.458 0.103 2.379", "H -3.155 -0.658 1.905", "H -2.403 -1.920 0.178", "H -1.996 0.827 5.231", "H -0.658 1.225 3.535"], "intermediate 1": ["O -0.877 -1.509 -0.796", "Si -0.162 0.010 -0.710", "O 1.136 0.393 -1.667", "C -1.029 1.345 0.263", "Si -0.017 2.908 0.450", "N -1.239 0.551 -2.446", "Si -0.553 -0.021 -4.005", "O 0.857 -0.572 0.610", "P 1.500 -0.658 1.994", "O 1.399 -2.184 2.418", "O 2.914 -0.200 2.049", "O 0.632 0.166 3.023", "O 3.648 0.368 -0.545", "O -1.008 -2.895 1.537", "O -1.765 -0.868 3.253", "H -1.625 -1.653 -1.391", "H 2.030 0.342 -1.247", "H -1.227 0.961 1.275", "H -2.000 1.621 -0.177", "H 1.346 2.615 0.961", "H 0.125 3.601 -0.858", "H -0.666 3.855 1.396", "H -2.228 0.291 -2.345", "H -1.656 -0.072 -4.995", "H -0.005 -1.378 -3.816", "H 0.470 0.943 -4.448", "H -1.248 1.577 -2.447", "H 0.527 -2.597 2.143", "H 3.472 0.210 0.415", "H -2.445 -0.316 2.837", "H -0.317 -0.172 3.132", "H -1.658 -1.643 2.651", "H -1.352 -3.795 1.438", "H 4.028 1.258 -0.589", "H -1.006 -2.484 0.635"], "saddle 2": ["O -0.716 -0.956 -0.634", "Si 0.151 0.474 -0.558", "O 1.482 0.613 -1.506", "C -0.739 1.981 0.077", "Si -2.478 1.653 0.685", "N -0.858 0.934 -2.600", "Si -0.071 0.183 -4.005", "O 0.905 0.060 0.954", "P 1.827 -0.807 1.836", "O 1.604 -2.323 1.446", "O 3.276 -0.484 1.751", "O 1.323 -0.605 3.313", "O 3.993 0.741 -0.527", "O -0.995 -2.746 1.339", "O -1.176 -1.256 3.631", "H -1.341 -1.088 -1.358", "H 2.387 0.650 -1.097", "H -0.794 2.776 -0.682", "H -0.164 2.384 0.927", "H -3.332 1.115 -0.407", "H -2.482 0.667 1.796", "H -3.110 2.904 1.184", "H -1.865 0.743 -2.561", "H -1.023 0.134 -5.145", "H 0.316 -1.201 -3.658", "H 1.099 0.997 -4.388", "H -0.785 1.954 -2.659", "H 0.642 -2.615 1.432", "H 3.824 0.324 0.356", "H -1.756 -0.498 3.455", "H 0.340 -0.817 3.470", "H -1.274 -1.839 2.840", "H -1.399 -3.583 1.065", "H 4.235 1.659 -0.333", "H -1.046 -2.128 0.564"], "the products' complex": ["O 0.317 2.519 -1.400", "Si 1.104 1.101 -1.243", "O 1.544 0.933 0.336", "C 2.525 1.018 -2.408", "Si 3.332 -0.662 -2.625", "N -1.574 -0.807 2.417", "Si -3.391 -0.629 2.317", "O -1.586 -1.878 -2.300", "P -1.125 -1.005 -1.037", "O -0.614 -1.910 0.059", "O -2.273 -0.114 -0.685", "O 0.093 -0.168 -1.625", "O 1.842 -1.595 1.112", "O -1.900 2.457 0.116", "O -0.271 1.673 2.268", "H -0.521 2.619 -0.865", "H 0.971 -1.838 0.704", "H 3.294 1.734 -2.067", "H 2.188 1.360 -3.403", "H 2.407 -1.607 -3.300", "H 4.561 -0.544 -3.452", "H 3.713 -1.247 -1.313", "H -1.279 -1.363 3.230", "H -3.884 -1.735 1.480", "H -3.673 0.705 1.769", "H -3.863 -0.752 3.711", "H -1.083 0.120 2.483", "H 2.513 -2.050 0.581", "H -1.462 2.339 0.984", "H 0.472 1.482 1.645", "H -1.179 -1.280 1.561", "H -2.132 1.534 -0.156", "H 1.763 0.010 0.654", "H 0.119 2.138 3.023", "H -0.947 -2.558 -2.572"]}, "run_times": ["search by a learned potential (OrbMol-v2) plus a model of solvation (35 atoms): 677 s on 32 vCPUs (AMD EPYC).", "convergence of saddles, with the descents to their ends, by B3LYP-D4 in C-PCM water, in PySCF, 4 runs (35 atoms): 1,318 to 1,675 s each on 16 vCPUs (AMD EPYC, Intel Xeon).", "relaxation of the lowest candidates by B3LYP-D4 in C-PCM water, in PySCF, 3 runs (35 atoms): 711 to 1,304 s each on 16 vCPUs (AMD EPYC, Intel Xeon).", "vibrations by B3LYP-D4 in C-PCM water, in PySCF, 5 runs (35 atoms): 1,259 to 1,621 s each on 32 vCPUs (AMD EPYC, Intel Xeon).", "search by a learned potential (OrbMol-v2) plus a model of solvation, 3 runs (17 to 19 atoms): 190 to 428 s each on 16 vCPUs (AMD EPYC, Intel Xeon).", "relaxation of the lowest candidates by B3LYP-D4 in C-PCM water, in PySCF, 2 runs (18 to 19 atoms): 223 to 296 s each on 8 vCPUs (AMD EPYC).", "vibrations by B3LYP-D4 in C-PCM water, in PySCF, 3 runs (17 to 19 atoms): 212 to 398 s each on 16 vCPUs (AMD EPYC, Intel Xeon).", "relaxation of the lowest candidates by B3LYP-D4 in C-PCM water, in PySCF, 3 runs (7 to 17 atoms): 19 to 276 s each on 4 vCPUs (AMD EPYC).", "search by a learned potential (OrbMol-v2) plus a model of solvation, 2 runs (7 to 8 atoms): 22 to 161 s each on 4 vCPUs (AMD EPYC).", "vibrations by B3LYP-D4 in C-PCM water, in PySCF, 2 runs (7 to 8 atoms): 32 to 79 s each on 4 vCPUs (AMD EPYC).", "def2-TZVPD single points in PySCF, in four functionals in SMD water, and in ωB97M-V also in C-PCM and a vacuum, 5 runs (35 atoms): 1,149 to 2,006 s each on 8 vCPUs (AMD EPYC, Intel Xeon).", "def2-TZVPD single points in PySCF, in four functionals in SMD water, and in ωB97M-V also in C-PCM and a vacuum, 5 runs (7 to 19 atoms): 45 to 433 s each on 4 vCPUs (AMD EPYC, Intel Xeon)."]}